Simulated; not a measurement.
{"material": "amorphous Ta₆₀Nb₂₃La₁₇ oxide", "nominal_atomic_percent": {"La": 5.11, "Nb": 6.91, "O": 69.97, "Ta": 18.02}, "how_its_cells_were_made": "The learned potential PET-MAD-S 1.6 cooled 6 melts of about 100 atoms (starting temperature 3900 to 4400 K) at 85 to 98 K/ps, with its pressure corrected to DFT's, to 45% of their starting temperature, and then to 300 K in a few ps. VASP, in r²SCAN+rVV10 without spin, then relaxed each glass's atoms and volume at 0 K. Springs kept the hot anions from pairing. So fast a quench leaves more disorder than a real glass has, and the composition may really crystallise or unmix.", "cell": "Number 1 of 6. One cell's values scatter about the glass's.", "atoms_in_the_cell": {"La": 5, "Nb": 7, "O": 70, "Ta": 18}, "structure": {"method": "A learned potential's quench, last relaxed in r²SCAN+rVV10 by our DFT code.", "cubic_cell_side_angstrom": 11.241, "positions_angstrom": {"La": [[4.13, 9.64, 1.04], [5.57, 5.55, 2.58], [2.1, 3.57, 8.88], [2.8, 3.85, 4.79], [9.46, 5.63, 2.68]], "Nb": [[8.76, 10.53, 8.25], [8.49, 2.29, 8.5], [10.1, 9.09, 2.9], [0.85, 6.84, 8.79], [6.91, 9.16, 3.14], [0.55, 10.13, 6.22], [3.74, 8.88, 4.79]], "O": [[7.96, 10.55, 4.41], [5.17, 4.51, 4.64], [7.52, 5.41, 3.94], [3.99, 7.19, 5.61], [9.55, 3.55, 1.45], [0.38, 1.7, 1.82], [1.95, 2.32, 6.91], [5.74, 5.33, 7.07], [5.94, 7.94, 2.11], [1.76, 5.83, 10.19], [4.09, 5.49, 9.15], [4.95, 7.95, 8.06], [3.58, 10.56, 3.36], [5.63, 8.94, 4.55], [2.58, 7.23, 0.94], [0.81, 0.34, 5.04], [1.61, 10.9, 7.51], [7.49, 0.56, 9.61], [9.51, 3.53, 7.49], [10.88, 7.26, 7.14], [9.55, 6.0, 9.14], [1.62, 8.62, 5.75], [7.5, 3.01, 5.66], [4.42, 1.26, 7.67], [6.23, 3.3, 1.83], [3.61, 10.25, 6.02], [10.61, 10.82, 3.06], [0.13, 8.84, 1.43], [6.59, 2.48, 8.25], [9.05, 9.63, 9.84], [10.34, 5.6, 5.31], [7.57, 5.17, 0.57], [8.47, 3.24, 10.12], [8.53, 9.79, 1.78], [2.79, 8.16, 3.26], [0.47, 5.07, 8.0], [0.34, 8.43, 9.74], [9.41, 7.12, 0.67], [0.17, 3.32, 10.4], [0.6, 5.16, 1.77], [10.18, 9.94, 7.17], [10.3, 11.09, 0.09], [9.77, 0.93, 8.72], [1.64, 6.14, 4.62], [2.06, 10.36, 0.04], [0.68, 3.03, 4.11], [5.97, 10.68, 2.48], [4.99, 10.66, 9.53], [2.42, 3.26, 0.6], [4.48, 4.9, 0.48], [7.13, 7.49, 9.9], [3.18, 5.33, 2.82], [10.59, 8.94, 4.84], [3.89, 2.18, 10.07], [4.56, 7.9, 10.62], [6.11, 1.29, 4.3], [6.07, 2.46, 10.87], [3.54, 1.46, 4.88], [8.12, 5.77, 6.66], [3.0, 4.83, 6.9], [8.04, 1.21, 0.98], [4.42, 0.87, 1.17], [6.67, 9.77, 11.13], [8.53, 7.98, 3.4], [3.91, 2.67, 2.69], [7.11, 9.6, 7.97], [11.16, 7.23, 3.23], [9.36, 1.77, 4.13], [8.08, 0.73, 6.87], [2.37, 7.3, 8.0]], "Ta": [[6.81, 4.69, 5.57], [1.85, 6.56, 2.57], [8.26, 10.74, 0.12], [4.16, 6.26, 7.29], [8.41, 6.38, 10.61], [3.01, 0.83, 6.59], [0.55, 3.39, 0.91], [4.61, 0.89, 3.22], [9.82, 5.39, 7.23], [4.37, 2.77, 0.75], [7.83, 1.05, 5.03], [5.49, 1.31, 9.32], [0.23, 7.18, 5.23], [5.9, 8.93, 9.29], [7.79, 3.06, 0.7], [11.15, 1.44, 3.64], [0.36, 9.78, 11.1], [3.61, 6.27, 10.78]]}}, "density": {"method": "The volume that VASP's r²SCAN+rVV10 gave after the learned potential's quench.", "known_error": "It was 4% from the measured density (root mean square) in 45 oxide glasses and dense films.", "g_per_cm3": 6.69}, "thermal_conductivity": {"method": "Calculated by the harmonic theory of Allen and Feldman, in r²SCAN+rVV10 without spin, by our plane-wave PAW DFT code. That relaxed the cell's atoms again at its volume, to 0.003 eV/Å, and found its force constants by perturbation theory, at 500 eV and Γ. They were interpolated to 4×4×4 wavevectors, with the long-ranged forces of the Born charges. A mode's diffusivity sums its couplings to the others by the heat flux, and we gave that sum's delta function a Gaussian's standard deviation of 1.1 meV, which is four spacings of the lower half of the modes. The modes have Bose–Einstein statistics, and the structure is frozen at every temperature. Anharmonicity, the long free paths of sound waves, any electrons' heat and a film's interfaces are left out.", "known_error": "It usually reads low, and it failed its check on films. For about 55 bulk oxide glasses at room temperature, it gave a median 0.8 of the measured value, and 0.65 to 1.1 for eight in ten. About a quarter of those were measured as diffusivities, which we multiplied by our own heat capacities. For 19 oxide and nitride films the median was 0.8 too, but that range was 0.5 to 1.6, and it predicted the changes between one laboratory's films no better than assuming none. In–Zn and In–Ga–Zn oxides read 0.45 to 0.75, and no oxide of Hf or Zr could be checked. Other temperatures are nearly unchecked, and the cold values can be much lower still, as Si₃N₄'s was at 100 K.", "at_300_k_w_per_m_k": 0.677, "along_x_y_and_z_at_300_k_w_per_m_k": [0.73, 0.618, 0.682], "by_temperature_w_per_m_k": {"100 K": 0.362, "150 K": 0.482, "200 K": 0.568, "250 K": 0.63, "300 K": 0.677, "400 K": 0.737, "500 K": 0.773, "600 K": 0.794}}, "dielectric_response": {"method": "Perturbation theory in r²SCAN+rVV10 by our DFT code, on a shifted 2×2×2 mesh, with the ions' part from the harmonic modes at Γ. One soft mode can dominate that part in a cell.", "known_error": "These weren't themselves checked against measurements. In 356 oxide cells both constants were a median 2% above those of a method in VASP, whose static constant erred by about 25% against measured oxides. That one was 1.6 to 1.8 times too high for five of nine films with much La or Zr, and only 0.4 to 0.6 of the four highest measured constants, those of Nb₂O₅, SrTa₂O₆, LaLuO₃ and a bismuth borate.", "electronic_dielectric_constant": 4.36, "static_dielectric_constant": 20.9, "mean_born_charges_e": {"La": 4.53, "Nb": 6.02, "O": -2.49, "Ta": 6.08}}, "run_times": ["r²SCAN+rVV10 relaxation, perturbation theory with a field and Allen–Feldman sums in our DFT code (100 atoms): 635 s on 16 vCPUs (AMD EPYC)."]}